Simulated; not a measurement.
{"material": "amorphous SiO₂/largely crystalline HfO₂ with an oxide layer of 50% Al and 50% Ta, at 10.9×10¹⁴ cations/cm²", "family": "thinner and thicker dipole layers between amorphous silica and largely crystalline hafnia", "design": {"dopant": "Ta", "codopant": "Al", "share": 50, "cations": 12}, "added_cations_1e14_per_cm2": {"Al": 5.44, "Ta": 5.44}, "method": "Learned potentials made this structure. NEP89 quenched the two films, and PET-MAD relaxed them, and then, with every mass set to 25 u, melted the middle of the stack at 5000 K, held it at 3200 K for 4.5 ps, cooled it to 1400 K in 9 ps and then to 100 K, and relaxed it. r²SCAN at 500 eV (PAW, Γ point, dipole correction) then relaxed it for up to 12 steps, towards 0.12 eV/Å. Atoms tagged 0 stayed where the potentials put them, and those tagged 2 moved as one body. The undoped stacks' and crystalline oxides' values were calculated beforehand in the DFT code, with the same PAW files. A threshold shift is the vacuum step of a blank, which is the same stack with a layer of HfO₂, less this stack's. The blank's layer has as many cations as this one. What HSE06 adds to the blank is taken from a blank with eight. No cell was tested for whether bonds still join the silica to the hafnia.", "check_against_measurements": "At this dose the method failed its check. With La, Al and Y, mean shifts from the blank were 0.37 V off, where predicting no shift gives 0.29, though the three came out in the measured order. From the stack with no layer, which wasn't the check's zero, they were 0.20 V off. The measured values were interpolated or scaled from other doses, and the other elements and quantities are unchecked at this one. Measured with Al alone, in other stacks: +40 mV for each 10¹⁴/cm² (Suarez-Segovia et al., IEEE Electron Device Letters), and +0.12 V for 0.56 nm of its oxide (Zheng et al., IEEE Transactions on Electron Devices, 2022). Measured with Ta alone, in other stacks: about +0.1 V from a cap of unknown dose (Sato et al., VLSI Symposium 2008).", "limits": "There is no silicon channel, gate metal or fixed charge, and the layer was put at the interface by hand. The potentials have no explicit long-range electrostatics. PET-MAD's energies favour large dipoles more than r²SCAN's do, so it probably exaggerates differences between layers. The slab's free faces can set its gap. The melt's height is fixed by an assumed volume for each oxide, which the added thickness mostly repeats.", "note": "This is one small glass. Its step scatters from glass to glass by 0.6 to 1.2 V, depending on the layer, so only the mean of many is a prediction. A state's shares are as the DFT code divides it among the atoms, and another division would give other shares.", "zero_of_the_shifts": "The blank only adds HfO₂ to HfO₂, which should shift nothing, yet its vacuum step lies 0.41 ± 0.05 V from that of the stack with no layer, for an unknown cause. So the zero of these shifts is unsure by about that much, and those from the blank were mostly more negative than the measured ones.", "threshold_shift_of_all_cells_V": {"mean": 0.024, "standard_error": 0.073, "cells": 128, "mean_from_the_stack_with_no_layer": 0.434}, "r2SCAN": {"vacuum_step_hafnia_less_silica_eV": -0.415, "slab_gap_eV": 3.531, "highest_filled_state_shares": {"O": 0.96, "Si": 0.0, "Hf": 0.04, "Al": 0.0, "Ta": 0.01}, "lowest_empty_state_shares": {"O": 0.35, "Si": 0.01, "Hf": 0.03, "Al": 0.01, "Ta": 0.59}, "threshold_shift_V": -0.682, "largest_force_left_eV_per_angstrom": 0.091, "dopants": {"Al": {"effective_coordination_number": 4.09, "oxygen_bond_angstrom": 1.776, "share_of_its_oxygens_on_Si": 0.29, "share_of_its_oxygens_on_Hf": 0.57}, "Ta": {"effective_coordination_number": 4.81, "oxygen_bond_angstrom": 1.931, "share_of_its_oxygens_on_Si": 0.14, "share_of_its_oxygens_on_Hf": 0.64}}, "Si_O_Si_bridges": 42, "oxygens_on_one_Si": 12, "O_O_bonds": 0}, "structure_from_the_learned_potentials": {"cell_angstrom": [10.5, 10.5, 31.0], "elements": "O O Si O Si Si Si O O O O Si O O O O O O O Si O Si O Si O Si Si O O Si O Si O O O O O Si O O Si O Si Si O O Si O O O O Si Si O O O Si O Si O O O O O O O O Si O Si Si O O O O O Hf O O Hf Hf Hf O O Hf O O O O O Hf O O Hf Hf Hf Hf O O O O O Hf O Hf O O O Hf O O O O O O O Hf Hf Hf Hf Hf O Hf Hf O O O O O O Hf O O Hf O O O Hf O O Hf O O O O O O O O O O O Al O O O Ta O Al O O Ta O Al O O Al O Ta Al Ta O O O Ta O O O Al Ta", "tags": "101011100100100101101010100100100100001110111010000001001110011101100010112121111111211222211212121111211221211222221111112121111111211112211111111111111111111111111111111111111111", "positions_angstrom": [[3.594, 1.27, 10.142], [4.858, 1.587, 7.805], [4.966, 6.829, 9.74], [4.294, 5.002, 6.883], [0.683, 3.796, 11.512], [2.606, 1.333, 11.43], [8.988, 10.438, 14.076], [9.667, 4.363, 6.288], [8.791, 8.791, 8.431], [1.627, 2.576, 11.106], [9.619, 6.216, 7.951], [8.195, 3.984, 6.908], [4.275, 6.034, 11.023], [8.882, 0.385, 5.336], [7.023, 5.058, 6.552], [9.83, 3.649, 10.644], [2.601, 3.229, 6.072], [8.34, 4.453, 13.96], [7.378, 3.454, 11.21], [2.325, 1.642, 6.172], [1.736, 10.445, 11.598], [7.65, 1.052, 6.182], [1.366, 0.739, 14.94], [9.894, 7.629, 8.687], [6.595, 10.278, 11.31], [5.708, 5.776, 7.14], [1.197, 8.036, 6.412], [9.866, 6.538, 12.458], [0.794, 8.129, 8.009], [0.125, 5.529, 6.857], [3.964, 9.244, 11.408], [8.999, 10.402, 8.437], [2.305, 1.253, 7.776], [2.788, 4.843, 13.04], [0.942, 1.291, 5.43], [7.701, 0.554, 7.734], [5.988, 5.991, 8.728], [3.509, 1.893, 8.682], [8.97, 0.352, 12.516], [5.92, 7.922, 10.473], [4.149, 5.621, 12.631], [0.524, 9.231, 5.559], [5.552, 9.033, 11.625], [2.554, 9.18, 12.223], [1.228, 5.282, 11.064], [8.339, 3.732, 8.505], [0.691, 6.745, 11.411], [3.242, 3.494, 8.692], [4.696, 9.592, 7.248], [5.389, 7.23, 6.478], [7.774, 2.646, 6.129], [4.857, 0.524, 6.547], [4.173, 8.086, 7.156], [8.225, 5.792, 10.473], [3.883, 7.493, 8.65], [3.593, 0.827, 5.563], [8.409, 4.175, 10.109], [3.108, 7.836, 16.712], [8.369, 6.914, 11.658], [1.544, 5.079, 7.517], [6.196, 0.616, 5.649], [0.467, 3.735, 13.135], [6.507, 1.987, 13.861], [10.364, 7.397, 10.202], [0.556, 6.672, 5.791], [8.962, 0.301, 10.001], [1.782, 7.765, 11.953], [10.387, 0.167, 5.916], [2.803, 8.039, 6.295], [2.924, 4.26, 7.287], [8.221, 10.121, 11.271], [10.269, 0.291, 7.527], [5.198, 2.838, 21.989], [8.603, 1.077, 22.887], [6.173, 4.577, 23.84], [3.782, 1.525, 16.803], [1.898, 6.324, 24.817], [2.602, 6.343, 22.894], [2.199, 6.709, 18.987], [1.537, 6.241, 20.996], [3.923, 3.551, 16.834], [4.156, 8.262, 15.025], [2.992, 1.141, 21.105], [8.638, 8.089, 22.846], [9.584, 1.075, 24.595], [7.717, 2.727, 21.312], [10.028, 9.837, 20.13], [6.172, 1.077, 23.847], [8.37, 2.825, 24.941], [3.228, 8.075, 24.778], [7.061, 6.33, 23.222], [2.449, 9.627, 19.165], [0.122, 5.152, 17.764], [1.899, 9.821, 24.82], [4.186, 8.074, 22.915], [7.062, 2.826, 23.222], [1.876, 2.911, 20.946], [8.368, 6.319, 24.937], [0.601, 3.255, 15.894], [7.72, 6.336, 21.319], [3.63, 7.954, 20.819], [1.905, 3.139, 18.778], [9.585, 4.575, 24.582], [6.427, 1.034, 16.648], [6.069, 2.674, 20.042], [3.224, 1.073, 24.768], [0.147, 2.817, 23.878], [8.562, 7.263, 15.034], [7.062, 9.827, 23.225], [8.587, 4.526, 22.844], [2.717, 2.862, 22.95], [8.367, 9.821, 24.948], [0.146, 6.323, 23.881], [0.146, 9.821, 23.89], [6.171, 8.077, 23.849], [0.859, 4.57, 25.655], [4.091, 4.632, 22.868], [4.058, 1.014, 22.855], [8.297, 0.923, 17.411], [8.941, 4.732, 20.825], [3.206, 1.006, 14.661], [5.103, 1.201, 19.329], [9.584, 8.075, 24.59], [9.049, 8.103, 20.809], [3.226, 4.577, 24.767], [0.558, 4.455, 21.419], [5.098, 9.325, 17.995], [0.848, 8.12, 21.43], [10.305, 1.369, 17.43], [7.435, 6.166, 17.269], [1.402, 6.582, 17.067], [5.096, 9.826, 22.397], [0.858, 1.075, 25.664], [8.972, 0.958, 20.864], [5.104, 6.326, 22.43], [3.136, 3.034, 14.924], [0.49, 1.343, 21.253], [1.898, 2.822, 24.815], [0.857, 8.07, 25.662], [7.743, 9.862, 21.316], [1.52, 10.021, 20.933], [7.728, 8.093, 19.222], [5.214, 3.721, 18.45], [2.605, 9.816, 22.883], [9.764, 3.114, 19.605], [8.196, 9.413, 16.991], [5.726, 8.602, 13.157], [8.322, 3.179, 17.127], [5.189, 6.948, 18.589], [5.659, 4.115, 16.066], [9.022, 1.228, 15.09], [0.507, 5.847, 14.942], [9.363, 5.938, 14.191], [7.732, 1.292, 19.222], [2.829, 9.325, 13.808], [3.104, 4.606, 21.03], [0.193, 3.333, 18.016], [10.025, 9.367, 14.587], [7.043, 7.93, 14.215], [6.038, 7.868, 15.723], [5.397, 4.584, 12.934], [1.705, 4.322, 14.551], [4.789, 10.281, 15.082], [9.408, 8.509, 16.003], [3.486, 1.484, 12.754], [8.447, 8.505, 11.37], [4.982, 0.583, 17.726], [7.353, 4.336, 19.421], [3.592, 8.136, 18.957], [6.339, 0.571, 14.934], [6.952, 3.604, 13.067], [7.487, 9.818, 14.372], [7.403, 6.682, 12.899], [4.125, 6.752, 13.767], [6.949, 4.393, 17.517], [10.029, 6.36, 20.227], [0.158, 7.997, 17.014], [2.638, 5.056, 16.238], [0.142, 1.588, 15.698], [6.614, 7.875, 17.799]]}, "structure_after_r2SCAN": {"cell_angstrom": [10.5, 10.5, 31.0], "elements": "O O Si O Si Si Si O O O O Si O O O O O O O Si O Si O Si O Si Si O O Si O Si O O O O O Si O O Si O Si Si O O Si O O O O Si Si O O O Si O Si O O O O O O O O Si O Si Si O O O O O Hf O O Hf Hf Hf O O Hf O O O O O Hf O O Hf Hf Hf Hf O O O O O Hf O Hf O O O Hf O O O O O O O Hf Hf Hf Hf Hf O Hf Hf O O O O O O Hf O O Hf O O O Hf O O Hf O O O O O O O O O O O Al O O O Ta O Al O O Ta O Al O O Al O Ta Al Ta O O O Ta O O O Al Ta", "tags": "101011100100100101101010100100100100001110111010000001001110011101100010112121111111211222211212121111211221211222221111112121111111211112211111111111111111111111111111111111111111", "positions_angstrom": [[3.613, 1.254, 10.121], [4.858, 1.587, 7.805], [4.991, 6.861, 9.71], [4.294, 5.002, 6.883], [0.732, 3.86, 11.453], [2.635, 1.374, 11.407], [9.091, 10.483, 13.939], [9.667, 4.363, 6.288], [8.791, 8.791, 8.431], [1.675, 2.627, 11.074], [9.619, 6.216, 7.951], [8.195, 3.984, 6.908], [4.314, 6.063, 10.964], [8.882, 0.385, 5.336], [7.023, 5.058, 6.552], [9.885, 3.679, 10.581], [2.601, 3.229, 6.072], [8.432, 4.517, 13.967], [7.442, 3.541, 11.225], [2.325, 1.642, 6.172], [1.76, 10.494, 11.584], [7.65, 1.052, 6.182], [1.475, 0.844, 14.747], [9.894, 7.629, 8.687], [6.61, 10.328, 11.229], [5.708, 5.776, 7.14], [1.197, 8.036, 6.412], [9.899, 6.548, 12.403], [0.794, 8.129, 8.009], [0.125, 5.529, 6.857], [3.981, 9.26, 11.33], [8.999, 10.402, 8.437], [2.305, 1.253, 7.776], [2.835, 4.829, 12.86], [0.942, 1.291, 5.43], [7.701, 0.554, 7.734], [5.988, 5.991, 8.728], [3.509, 1.893, 8.682], [9.028, 0.447, 12.405], [5.955, 7.977, 10.381], [4.195, 5.637, 12.548], [0.524, 9.231, 5.559], [5.575, 9.076, 11.537], [2.587, 9.223, 12.177], [1.245, 5.345, 10.953], [8.339, 3.732, 8.505], [0.72, 6.792, 11.372], [3.242, 3.494, 8.692], [4.696, 9.592, 7.248], [5.389, 7.23, 6.478], [7.774, 2.646, 6.129], [4.857, 0.524, 6.547], [4.173, 8.086, 7.156], [8.291, 5.843, 10.388], [3.883, 7.493, 8.65], [3.593, 0.827, 5.563], [8.452, 4.211, 10.092], [3.268, 7.887, 16.579], [8.405, 6.936, 11.603], [1.544, 5.079, 7.517], [6.196, 0.616, 5.649], [0.503, 3.847, 13.069], [6.604, 2.029, 13.746], [10.364, 7.48, 10.204], [0.556, 6.672, 5.791], [8.995, 0.327, 9.972], [1.808, 7.81, 11.921], [10.387, 0.167, 5.916], [2.803, 8.039, 6.295], [2.924, 4.26, 7.287], [8.234, 10.163, 11.233], [10.269, 0.291, 7.527], [5.522, 2.968, 21.74], [8.947, 1.233, 22.624], [6.516, 4.72, 23.579], [3.971, 1.599, 16.653], [2.242, 6.467, 24.556], [2.946, 6.482, 22.646], [2.427, 6.797, 18.814], [1.818, 6.365, 20.803], [4.116, 3.626, 16.684], [4.295, 8.301, 14.891], [3.315, 1.266, 20.852], [8.969, 8.214, 22.586], [9.927, 1.218, 24.333], [8.036, 2.872, 21.056], [10.354, 9.99, 19.862], [6.515, 1.22, 23.586], [8.713, 2.968, 24.68], [3.571, 8.218, 24.517], [7.404, 6.473, 22.96], [2.732, 9.743, 18.9], [0.306, 5.177, 17.622], [2.242, 9.964, 24.559], [4.53, 8.22, 22.667], [7.405, 2.969, 22.961], [2.222, 3.03, 20.743], [8.711, 6.462, 24.676], [0.713, 3.329, 15.715], [8.028, 6.454, 21.052], [3.913, 8.095, 20.59], [2.21, 3.216, 18.518], [9.928, 4.719, 24.32], [6.594, 1.08, 16.478], [6.377, 2.768, 19.802], [3.567, 1.216, 24.506], [0.49, 2.96, 23.617], [8.715, 7.335, 14.828], [7.405, 9.97, 22.964], [8.93, 4.666, 22.579], [3.059, 3.002, 22.695], [8.71, 9.964, 24.686], [0.489, 6.466, 23.62], [0.489, 9.964, 23.629], [6.514, 8.22, 23.587], [1.202, 4.713, 25.393], [4.433, 4.783, 22.616], [4.403, 1.144, 22.602], [8.467, 0.982, 17.213], [9.235, 4.87, 20.558], [3.332, 1.069, 14.586], [5.363, 1.306, 19.135], [9.927, 8.218, 24.329], [9.379, 8.261, 20.557], [3.569, 4.72, 24.505], [0.848, 4.559, 21.13], [5.32, 9.392, 17.79], [1.138, 8.267, 21.196], [10.479, 1.435, 17.227], [7.693, 6.252, 17.033], [1.56, 6.644, 16.944], [5.446, 9.967, 22.132], [1.201, 1.218, 25.402], [9.32, 1.124, 20.614], [5.444, 6.469, 22.169], [3.271, 3.107, 14.806], [0.827, 1.468, 21.037], [2.241, 2.965, 24.554], [1.2, 8.213, 25.401], [8.091, 10.004, 21.062], [1.846, 10.15, 20.687], [7.985, 8.186, 19.006], [5.468, 3.81, 18.231], [2.953, 9.947, 22.626], [10.03, 3.108, 19.406], [8.369, 9.466, 16.768], [5.779, 8.617, 13.058], [8.471, 3.217, 16.879], [5.425, 7.008, 18.388], [5.832, 4.194, 15.836], [9.124, 1.278, 14.94], [0.672, 5.938, 14.849], [9.523, 5.936, 14.139], [7.964, 1.384, 19.017], [2.916, 9.371, 13.745], [3.405, 4.743, 20.784], [0.465, 3.358, 17.837], [10.166, 9.432, 14.401], [7.154, 7.946, 14.068], [6.174, 7.879, 15.564], [5.419, 4.609, 12.881], [1.844, 4.392, 14.446], [4.915, 10.315, 14.958], [9.582, 8.55, 15.811], [3.578, 1.539, 12.681], [8.456, 8.55, 11.401], [5.171, 0.648, 17.568], [7.632, 4.44, 19.158], [3.84, 8.218, 18.729], [6.458, 0.598, 14.784], [7.012, 3.706, 13.08], [7.594, 9.841, 14.205], [7.375, 6.652, 12.775], [4.128, 6.771, 13.67], [7.166, 4.479, 17.274], [10.334, 6.501, 19.993], [0.315, 8.054, 16.85], [2.798, 5.123, 16.094], [0.245, 1.674, 15.496], [6.854, 7.94, 17.609]]}, "run_times": ["melt and quench of 2 cells with the learned potential PET-MAD, 64 runs (180 atoms): 3,320 to 6,117 s each on 4 vCPUs (AMD EPYC, Intel Xeon).", "r²SCAN relaxation, 128 runs (180 atoms): 128 to 906 s each on 16 vCPUs (AMD EPYC, Intel Xeon).", "HSE06 single point, 4 runs (180 atoms): 454 to 671 s each on 16 vCPUs (AMD EPYC)."]}